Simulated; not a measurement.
{"formula": "TlFe2SnCl8", "space_group": "P1", "property": "Bader charges", "method": {"name": "r²SCAN+U+rVV10 (U = 2.5 eV on Fe), with Bader's analysis of the density", "program": "our DFT code", "known_error": "In our tests on over 100 crystals, our DFT code's and VASP's mean charges of an element differed by 0.01 e in the median, and by about 0.3 e at most, in perchlorates, where our DFT code's match a calculation with all the electrons."}, "notes": ["Sites are numbered by element in the order of the structure's list, and are given only where an element's atoms differ by 0.05 e or more.", "A Bader charge is not an oxidation state: in a salt it's usually smaller, and in an alloy it also counts how the atoms share the space.", "Our own script averages the atoms' charges, and gives any maximum of the density on a bond between two like atoms of a non-metal or metalloid to those atoms.", "The values leave out spin–orbit coupling.", "The remaining notes are on the crystal's structure and ground state.", "In our tests on five chlorides and bromides, the gap in r²SCAN with a U was up to 1.5 eV too narrow.", "r²SCAN+U+rVV10 can choose the wrong magnetic order, or give one to a crystal that really has none.", "With a U, an order of the d orbitals can distort a crystal far more than it really does."], "caution": "The crystal's structure or ground state is in some doubt; see the notes after the results.", "values": {"mean_charges_e": {"Tl": 0.81, "Fe": 1.47, "Sn": 1.34, "Cl": -0.63}, "charges_of_unlike_sites_e": {"Fe1": 1.33, "Fe2": 1.6, "Cl1": -0.66, "Cl2": -0.58, "Cl3": -0.69, "Cl4": -0.65, "Cl5": -0.64, "Cl6": -0.59, "Cl7": -0.59, "Cl8": -0.67}, "mean_basin_volumes_Å3": {"Tl": 31.4, "Fe": 11.8, "Sn": 26.1, "Cl": 31.4}}, "structure": {"cell": {"a": 6.649, "b": 6.72, "c": 8.66, "alpha": 87.69, "beta": 76.4, "gamma": 64.82}, "sites": [["Tl", "1a", 0, 0, 0], ["Fe", "1a", 0.3427, 0.9215, 0.3993], ["Fe", "1a", 0.4368, 0.2643, 0.7913], ["Sn", "1a", 0.9937, 0.5834, 0.4755], ["Cl", "1a", 0.0604, 0.2259, 0.3119], ["Cl", "1a", 0.0903, 0.475, 0.9271], ["Cl", "1a", 0.1868, 0.8326, 0.6404], ["Cl", "1a", 0.2896, 0.6395, 0.2521], ["Cl", "1a", 0.4244, 0.2285, 0.5352], ["Cl", "1a", 0.5475, 0.9405, 0.8933], ["Cl", "1a", 0.6892, 0.3906, 0.7936], ["Cl", "1a", 0.7237, 0.7881, 0.268]], "relaxed_in": "r²SCAN+U+rVV10 (U = 2.5 eV on Fe)", "starting_structure": "a calculated one from the Alexandria database"}, "ground_state": {"method": "r²SCAN+U+rVV10", "program": "our DFT code", "energy_above_hull_meV_per_atom": 109, "magnetic_order": "ferrimagnetic", "kind_of_order_is_decided_in_this_method": false}, "notes_on_the_results": {"notes": ["The basins leave out 2% of the cell, where the density is under 0.001 electrons per bohr³.", "The remaining notes are on the crystal's structure and ground state.", "The crystal's relaxation moved far from the starting structure.", "The crystal's relaxation began in space group C2/m with 12 atoms in the primitive cell, and didn't keep that symmetry.", "The magnetic order is undecided, since the order that was lowest in rougher runs has no final run on this structure.", "The pattern of the opposed spins is in doubt, since the order that was lowest in rougher runs seems to lack a change of structure by which the ground state gained.", "Against the structure on which the magnetic orders were first compared, the lowest one's relaxation shifts atoms by up to 0.92 Å."]}, "run_times": {"this_property": ["Our DFT code, r²SCAN+U+rVV10 single point with Bader charges (12 atoms, 140 k-points, spin-polarised): 2.4 min on 16 vCPUs (Intel Xeon)."]}}